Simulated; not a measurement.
{"formula": "SbOF3", "space_group": "P4_2/mnm", "property": "Mössbauer parameters", "of": {"nucleus": "121Sb"}, "method": {"name": "r²SCAN+rVV10", "program": "dft", "known_error": "In our tests its isomer shifts missed 16 measured ones by 0.5 mm/s on average, and its quadrupole couplings missed 83 measured ones of various elements, three of them Sb's, by 10% in the median."}, "notes": ["The parameters are for atoms at rest. Velocities are for the γ ray of 37.13 keV. The coupling is eQVzz, for the ground level's tabulated quadrupole moment Q of −543 mb (Stone, IAEA, INDC(NDS)-0833, 2021).", "The isomer shift is against InSb, from the density at the nucleus by a straight line that is fitted to the measured shifts of 16 sites. In our tests that line put InSb itself at +0.47 mm/s, and not at zero. How well it ranks similar crystals hasn't been tested.", "Spin–orbit coupling is left out, which can move the gradients at and beside Sb. In our tests it moved some heavy elements' by next to nothing, and Bi's in Bi₂Se₃ by over half.", "The remaining notes are on the crystal's structure and ground state.", "The gap of a halide in r²SCAN+rVV10 is typically 25 to 35% too narrow, by our tests."], "caution": "The crystal's structure or ground state is in some doubt; see the notes after the results.", "structure": {"cell": {"a": 8.369, "c": 3.716}, "sites": [["Sb", "4f", 0.1426, 0.1426, 0], ["O", "4g", 0.3789, 0.6211, 0], ["F", "4g", 0.1032, 0.8968, 0], ["F", "8i", 0.124, 0.3638, 0]], "relaxed_in": "r²SCAN+rVV10", "starting_structure": "a calculated one from the Materials Project"}, "values": {"sites": {"Sb": {"isomer_shift_mm_per_s": 9.56, "quadrupole_coupling_mm_per_s": 6.88, "Vzz_1e21_V_per_m2": -15.7, "asymmetry": 0.52, "Vzz_axis": "along c (towards a neighbouring O)"}}}, "ground_state": {"method": "r²SCAN+rVV10", "program": "dft", "energy_above_hull_meV_per_atom": 52, "magnetic_order": "none"}, "notes_on_the_results": {"notes": ["By Löwdin's projections, Sb's valence shell holds 0.90 s and 1.55 p electrons, of which the p orbital along the axis of Vzz holds 0.55 electrons, and the two across it 0.50 each on average. These counts move charge from anions to cations, so they compare only between sites with like neighbours, and to about 0.03 electron. In our tests an imbalance of under 0.2 electron followed the gradient poorly. In a few test crystals an s electron was worth about −19 mm/s of shift, and a p electron +1.", "The remaining notes are on the crystal's structure and ground state.", "The crystal's relaxation began in space group P-42_1m with 20 atoms in the primitive cell, and ended within 0.03 Å of the higher symmetry of space group P4_2/mnm.", "Another structure of this formula, one built by analogy with a form of IOF₃, in space group P2_12_12_1, whose strongest bonds, judged by their lengths, form a three-dimensional network, lies 46 meV per atom below the crystal."]}, "run_times": {"this_property": ["r²SCAN+rVV10 single point with electric field gradients (20 atoms, 160 k-points): 32 s on 4 vCPUs (Intel Xeon).", "r²SCAN+rVV10 single point (20 atoms, 160 k-points): 46 s on 4 vCPUs (Intel Xeon).", "Together these used 5.2 vCPU-minutes."]}}